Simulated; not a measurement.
{"formula": "V3O7", "space_group": "Pmmn", "property": "phonon spectrum", "method": {"name": "harmonic phonons by finite displacements in r²SCAN+U+rVV10", "program": "The DFT code for the forces and phonopy 4.13 for the dynamical matrices, with our own scripts for the force constants, their interpolation and the sums", "known_error": "In our tests of r²SCAN on magnetic insulators, mostly with a U, the highest optical frequency at Γ, without any longitudinal shift, was typically 1% from the measured one and at worst 35% (17 crystals), and the entropy, which lacks the spins' part, up to 22% too low (4). Those tests had phonopy's usual interpolation, and not this one, which hasn't been tested against measurement. It's least sure for the softest sound waves, which it can make too stiff or too soft, and so for the displacements, above all in layers, chains or molecules."}, "notes": ["The force constants are from frozen waves at 8 distinct wavevectors, on a superlattice that is at least 8 Å across.", "The LO–TO splitting is from Born charges and ε∞ found by perturbation theory with PBEsol+U, on the crystal as relaxed in PBEsol+U, with a U of 2.4 eV on V, so the longitudinal modes and the highest frequency are less sure than the rest.", "The optical frequencies at Γ are without the shift of the longitudinal modes.", "On a superlattice under 10 Å across the displacements may be off by 5% or more, since it has few of the long waves on which they rest.", "The sums over the modes are given whether or not the crystal survives to each temperature, and leave out anharmonicity, thermal expansion and the spins' part.", "An instability between the calculated wavevectors could be missed, as could a weak one to a uniform strain.", "The Debye temperature is that of a Debye spectrum with the same mean frequency, and can lie far from the usual one, which rests on the sound waves.", "Wavevectors q are in the reciprocal axes of the conventional cell.", "The remaining notes are on the crystal's structure and ground state.", "r²SCAN+U+rVV10 can choose the wrong magnetic order, or give one to a crystal that really has none.", "A U can give moments to a compound with one d electron that really has none, as it does the metal SrVO₃, and VO₂, whose ions really pair."], "caution": "Some of these results are doubtful; see the notes after them.", "values": {"has_imaginary_modes": false, "highest_frequency_cm-1": 1103, "optical_frequencies_at_gamma_cm-1": [86, 115, 121, 142, 150, 155, 173, 184, 209, 212, 216, 235, 237, 240, 248, 255, 256, 257, 275, 278, 281, 293, 296, 302, 322, 346, 359, 361, 362, 374, 380, 381, 402, 411, 435, 442, 443, 472, 484, 486, 516, 549, 589, 601, 618, 684, 694, 754, 781, 781, 801, 982, 984, 1014, 1015, 1037, 1040], "highest_longitudinal_frequency_at_gamma_cm-1": 1094, "frequencies_at_zone_boundary_cm-1": {"q = (0, 1/2, 0)": [50, 50, 67, 67, 107, 107, 143, 143, 165, 165, 191, 191, 223, 223, 229, 229, 247, 247, 257, 257, 270, 270, 279, 279, 299, 299, 300, 300, 361, 361, 364, 364, 364, 364, 408, 408, 427, 427, 449, 449, 479, 479, 501, 501, 595, 595, 614, 614, 690, 690, 781, 781, 800, 800, 984, 984, 1014, 1014, 1039, 1039], "q = (0, 1/2, 1/2)": [76, 76, 114, 114, 114, 114, 125, 125, 152, 152, 177, 177, 213, 213, 214, 214, 221, 221, 225, 225, 263, 263, 269, 269, 280, 280, 286, 286, 349, 349, 363, 363, 399, 399, 421, 421, 429, 429, 429, 429, 472, 472, 486, 486, 571, 571, 592, 592, 685, 685, 744, 744, 767, 767, 1047, 1047, 1087, 1087, 1093, 1093], "q = (0, 0, 1/2)": [83, 90, 91, 98, 108, 112, 126, 126, 146, 165, 170, 200, 207, 213, 215, 216, 216, 219, 224, 236, 248, 261, 269, 270, 276, 278, 282, 311, 347, 353, 366, 366, 399, 404, 408, 418, 423, 424, 425, 439, 465, 470, 481, 501, 543, 585, 596, 598, 680, 690, 735, 756, 761, 769, 1047, 1048, 1083, 1085, 1091, 1103], "q = (1/2, 1/2, 1/2)": [86, 86, 92, 92, 112, 112, 135, 135, 140, 140, 185, 185, 211, 211, 225, 225, 244, 244, 258, 258, 272, 272, 304, 304, 312, 312, 336, 336, 382, 382, 390, 390, 411, 411, 421, 421, 428, 428, 435, 435, 452, 452, 494, 494, 505, 505, 688, 688, 703, 703, 706, 706, 755, 755, 1050, 1050, 1080, 1080, 1080, 1080], "q = (1/2, 1/2, 0)": [89, 89, 117, 117, 135, 135, 136, 136, 169, 169, 193, 193, 222, 222, 247, 247, 260, 260, 275, 275, 283, 283, 288, 288, 327, 327, 343, 343, 353, 353, 392, 392, 418, 418, 421, 421, 437, 437, 441, 441, 455, 455, 497, 497, 524, 524, 695, 695, 719, 719, 744, 744, 825, 825, 983, 983, 1026, 1026, 1026, 1026], "q = (1/2, 0, 1/2)": [89, 89, 97, 97, 103, 103, 136, 136, 143, 143, 188, 188, 211, 211, 218, 218, 246, 246, 254, 254, 276, 276, 304, 304, 312, 312, 352, 352, 356, 356, 400, 400, 411, 411, 423, 423, 424, 424, 439, 439, 454, 454, 485, 485, 510, 510, 687, 687, 704, 704, 706, 706, 755, 755, 1050, 1050, 1079, 1079, 1082, 1082], "q = (1/2, 0, 0)": [109, 109, 113, 113, 122, 122, 142, 142, 159, 159, 196, 196, 223, 223, 249, 249, 258, 258, 272, 272, 275, 275, 304, 304, 325, 325, 338, 338, 361, 361, 395, 395, 395, 395, 432, 432, 432, 432, 452, 452, 457, 457, 490, 490, 529, 529, 696, 696, 724, 724, 732, 732, 830, 830, 983, 983, 1025, 1025, 1027, 1027]}, "dispersion_cm-1": {"(ζ, 0, 0)": {"ζ = 0": [0, 0, 0, 86, 115, 121, 143, 150, 155, 173, 184, 209, 212, 216, 235, 240, 248, 254, 255, 256, 275, 278, 281, 293, 296, 302, 322, 346, 352, 359, 361, 368, 374, 381, 402, 411, 417, 435, 442, 443, 472, 484, 486, 516, 549, 601, 618, 684, 694, 754, 781, 781, 801, 809, 982, 984, 1014, 1015, 1037, 1040], "ζ = 1/4*": [59, 64, 105, 111, 123, 129, 142, 151, 162, 167, 180, 199, 207, 230, 242, 243, 253, 262, 268, 270, 277, 281, 288, 294, 302, 323, 328, 357, 358, 358, 360, 379, 389, 391, 412, 426, 430, 436, 442, 459, 462, 475, 476, 488, 532, 590, 649, 690, 694, 752, 757, 758, 817, 822, 982, 984, 1017, 1018, 1033, 1036], "ζ = 1/2": [109, 109, 113, 113, 122, 122, 142, 142, 159, 159, 196, 196, 223, 223, 249, 249, 258, 258, 272, 272, 275, 275, 304, 304, 325, 325, 338, 338, 361, 361, 395, 395, 395, 395, 432, 432, 432, 432, 452, 452, 457, 457, 490, 490, 529, 529, 696, 696, 724, 724, 732, 732, 830, 830, 983, 983, 1025, 1025, 1027, 1027]}, "(0, ζ, 0)": {"ζ = 0": [0, 0, 0, 87, 115, 121, 143, 150, 155, 173, 184, 209, 212, 216, 235, 237, 240, 250, 255, 257, 258, 275, 278, 281, 293, 296, 302, 322, 346, 359, 361, 362, 380, 381, 401, 402, 411, 435, 443, 461, 472, 484, 486, 516, 589, 601, 611, 618, 684, 694, 781, 781, 800, 801, 982, 984, 1014, 1015, 1037, 1040], "ζ = 1/4*": [25, 34, 56, 74, 97, 131, 142, 149, 154, 171, 185, 202, 213, 222, 233, 234, 243, 250, 256, 257, 261, 278, 278, 284, 285, 297, 301, 316, 353, 360, 361, 362, 372, 375, 405, 405, 417, 433, 444, 457, 474, 484, 489, 512, 590, 599, 612, 617, 686, 693, 781, 781, 800, 800, 983, 984, 1014, 1015, 1037, 1040], "ζ = 1/2": [50, 50, 67, 67, 107, 107, 143, 143, 165, 165, 191, 191, 223, 223, 229, 229, 247, 247, 257, 257, 270, 270, 279, 279, 299, 299, 300, 300, 361, 361, 364, 364, 364, 364, 408, 408, 427, 427, 449, 449, 479, 479, 501, 501, 595, 595, 614, 614, 690, 690, 781, 781, 800, 800, 984, 984, 1014, 1014, 1039, 1039]}, "(0, 0, ζ)": {"ζ = 0": [0, 0, 0, 86, 115, 121, 143, 150, 155, 173, 184, 209, 212, 216, 235, 237, 240, 248, 255, 256, 257, 275, 278, 281, 293, 296, 302, 322, 346, 359, 361, 362, 374, 380, 381, 402, 411, 435, 442, 462, 472, 484, 486, 516, 549, 589, 601, 621, 684, 694, 754, 781, 781, 804, 982, 992, 1014, 1037, 1040, 1094], "ζ = 1/4*": [59, 71, 74, 90, 91, 138, 139, 143, 147, 157, 181, 203, 207, 211, 224, 227, 233, 235, 240, 249, 256, 262, 264, 275, 279, 290, 296, 312, 346, 358, 365, 373, 390, 394, 396, 401, 413, 435, 436, 444, 468, 477, 483, 509, 546, 588, 599, 606, 682, 691, 748, 759, 770, 783, 1020, 1021, 1056, 1061, 1065, 1100], "ζ = 1/2": [83, 90, 91, 98, 108, 112, 126, 126, 146, 165, 170, 200, 207, 213, 215, 216, 216, 219, 224, 236, 248, 261, 269, 270, 276, 278, 282, 311, 347, 353, 366, 366, 399, 404, 408, 418, 423, 424, 425, 439, 465, 470, 481, 501, 543, 585, 596, 598, 680, 690, 735, 756, 761, 769, 1047, 1048, 1083, 1085, 1091, 1103]}}, "density_of_states": {"bin_width_cm-1": 100, "percent_of_modes": [5, 14, 21, 14, 17, 4, 5, 7, 1, 1, 9, 0]}, "mean_frequency_cm-1": 428, "mean_frequency_by_element_cm-1": {"V": 359, "O": 457}, "debye_temperature_of_the_mean_frequency_K": 821, "widest_gap_cm-1": 152, "branch_groups": [{"branches": 54, "range_cm-1": [0, 830], "kinetic_energy_percent": {"O": 69, "V": 31}}, {"branches": 6, "range_cm-1": [982, 1103], "kinetic_energy_percent": {"O": 76, "V": 24}}], "zero_point_energy_meV_per_atom": 79.6, "vibrational_free_energy_meV_per_atom": {"50 K": 79, "100 K": 78, "200 K": 71, "298 K": 57, "600 K": -21, "1000 K": -176}, "vibrational_entropy_J_per_K_mol_atoms": {"50 K": 0.9, "100 K": 3.8, "200 K": 10.8, "298 K": 17.0, "600 K": 31.2, "1000 K": 43.0}, "isochoric_heat_capacity_J_per_K_mol_atoms": {"50 K": 2.2, "100 K": 6.7, "200 K": 13.7, "298 K": 17.6, "600 K": 22.3, "1000 K": 23.9}, "isochoric_specific_heat_at_298_K_J_per_g_K": 0.665, "mean_on_site_force_constant_N_per_m": {"V": 593, "O": 270}, "rms_displacement_along_one_axis_at_298_K_Å": null, "rms_displacement_along_one_axis_at_0_K_Å": null, "rms_displacement_by_axis_at_298_K_Å": null}, "structure": {"origin_choice": 2, "cell": {"a": 5.393, "b": 10.659, "c": 4.196}, "sites": [["V", "2a", 0.25, 0.25, 0.119], ["V", "4e", 0.25, 0.5234, 0.8878], ["O", "2a", 0.25, 0.25, 0.4977], ["O", "4e", 0.25, 0.5294, 0.5128], ["O", "8g", 0.0206, 0.1144, 0.9989]], "relaxed_in": "r²SCAN+U+rVV10 (U = 1 eV on V)", "starting_structure": "a calculated one from the Alexandria database"}, "ground_state": {"method": "r²SCAN+U+rVV10", "program": "dft", "energy_above_hull_meV_per_atom": 43, "magnetic_order": "ferromagnetic", "kind_of_order_is_decided_in_this_method": false}, "notes_on_the_results": {"notes": ["For the interpolation, each force constant, apart from the dipoles' part, which is summed by Ewald's method, is shared among its pair's periodic images, with weights that fall as the seventh power of their distance, and the shares are then adjusted to meet Born and Huang's conditions of rotational invariance and zero stress. That leaves the modes at the superlattice's own wavevectors as they were calculated.", "The zone's boundary is listed only where a wave doubles the cell. The softest mode there has 57% of its kinetic energy on V and 43% on O, and moves the atoms mostly along c.", "Every element moves unusually far, at least in one direction, so the interpolation may have made a sound branch too soft. So the displacements are unsettled and may be far off, and the sums at 50 to 200 K are less sure than the rest.", "The forces are those of its calculated ferromagnetic order at 0 K.", "The dispersion's lines are in the reciprocal axes of the conventional cell, and run from Γ up to the wave that doubles the primitive cell. A point with * is interpolated, which is least sure for the lowest branches, and can make a real mode imaginary, or an imaginary one real. At ζ = 0 the longitudinal modes have their shift for that direction. On a superlattice under 10 Å across, a low mode with * can be off by half or more, as one was in our test of HfVGe. Here the interpolation may well make the lowest modes too soft.", "The remaining notes are on the crystal's structure and ground state.", "Another structure of this formula, one from the Materials Project in space group C2/c, lies 36 meV per atom below the crystal.", "The magnetic order is undecided, since the lowest states are too close to rank with confidence."]}, "run_times": {"this_property": ["r²SCAN+U+rVV10 single point, 78 runs (spin-polarised): from 25 s (20 atoms, 256 k-points) to 3.2 min (40 atoms, 128 k-points) on 16 vCPUs, summing to 2.6 h.", "PBEsol+U single point, 4 runs (20 atoms, spin-polarised): from 10 s (24 k-points, light settings) to 11 s (48 k-points) on 4 vCPUs (AMD EPYC), summing to 42 s.", "PBEsol+U single point (20 atoms, 192 k-points, spin-polarised): 14 s on 16 vCPUs (AMD EPYC).", "PBEsol+U search for the lowest filling of the orbitals, 2 runs (20 atoms, 18 k-points, spin-polarised, light settings): 9 s each on 4 vCPUs (AMD EPYC).", "PBEsol+U relaxation, 3 runs (20 atoms, spin-polarised): from 14 s (80 k-points, 6 steps) to 20 s (80 k-points, 8 steps) on 16 vCPUs (AMD EPYC), summing to 49 s.", "PBEsol+U single point with band energies, 2 runs (20 atoms, 168 k-points, spin-polarised): 14 s (bands at 19 k-points) and 23 s (bands at 115 k-points) on 16 vCPUs (AMD EPYC).", "PBEsol+U DFPT permittivity and Born charges with their ground state (20 atoms, 80 k-points, further k-points of its own for the field's response, spin-polarised): 68 s on 16 vCPUs (AMD EPYC).", "phonopy, phonon spectrum and thermal properties from given force constants (20 atoms): 5 s on 4 vCPUs (AMD EPYC).", "phonopy, phonon spectrum and thermal properties from given force constants (20 atoms): 25 s on 1 vCPU (Intel Xeon).", "phonopy, phonon density of states from given force constants (20 atoms): 7 s on 1 vCPU (Intel Xeon).", "phonopy, phonon dispersion from given force constants (20 atoms): 1 s on 1 vCPU (Intel Xeon).", "Together these used 42 vCPU-hours."]}}